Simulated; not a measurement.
{"formula": "SrHf2F10", "space_group": "C2/c", "property": "electronic permittivity and Born charges", "method": {"name": "HSE06 perturbation theory, with the ions held, on the structure from r²SCAN", "program": "dft", "known_error": "In our tests of HSE06 on 19 crystals without moments, the electronic permittivity was typically 2% from the measured one, and at worst 35% too low."}, "notes": ["The indices and the reflectance, at normal incidence, hold well below the gap and above the vibrations, and the polarisability is by Clausius and Mossotti's relation. A single permittivity is a mean over directions, and the single index and the reflectance follow from the mean electronic permittivity. The principal indices are listed lowest first, and the birefringence is their spread.", "Tensors have x along a and y in the plane of a and b, and a Born tensor is that of the atom at its site's listed position, with a row for each direction of the field. An element's sites are numbered in the structure's order.", "The structure's stability wasn't tested in HSE06.", "The values leave out spin–orbit coupling.", "The remaining notes are on the crystal's structure and ground state.", "The gap of a halide in r²SCAN is typically 25 to 35% too narrow, by our tests."], "structure": {"cell": {"a": 5.783, "b": 15.683, "c": 8.727, "beta": 106.35}, "sites": [["Sr", "4e", 0, 0.0703, 0.25], ["Hf", "8f", 0.1865, 0.3477, 0.0864], ["F", "4e", 0, 0.3111, 0.25], ["F", "4e", 0, 0.8024, 0.25], ["F", "8f", 0.1315, 0.3634, 0.5692], ["F", "8f", 0.1352, 0.2116, 0.0696], ["F", "8f", 0.1893, 0.06, 1.0263], ["F", "8f", 0.2424, 0.4434, 0.2397]], "relaxed_in": "r²SCAN", "starting_structure": "a guess, made by putting other elements into a known structure and scaling its cell"}, "values": {"electronic_permittivity": 2.16, "refractive_index": 1.47, "principal_refractive_indices": [1.463, 1.473, 1.475], "birefringence": 0.012, "reflectance_below_the_gap": 0.036, "electronic_polarisability_Å3_per_formula_unit": 12.7, "electronic_permittivity_tensor": [[2.14, 0, -0.01], [0, 2.17, 0], [-0.01, 0, 2.17]], "born_charges_e": [{"site": "Sr", "mean": 2.61, "tensor": [[2.61, 0, -0.04], [0, 2.65, 0], [0.04, 0, 2.56]]}, {"site": "Hf", "mean": 4.49, "tensor": [[4.43, 0.1, 0.02], [-0.03, 4.42, 0.29], [-0.02, 0.07, 4.62]]}, {"site": "F1", "mean": -1.25, "tensor": [[-1.66, 0, 0.96], [0, -0.67, 0], [0.9, 0, -1.43]]}, {"site": "F2", "mean": -1.24, "tensor": [[-1.47, 0, -0.87], [0, -0.75, 0], [-0.88, 0, -1.51]]}, {"site": "F3", "mean": -1.16, "tensor": [[-1.45, -0.22, -0.7], [-0.21, -0.71, -0.18], [-0.7, -0.19, -1.3]]}, {"site": "F4", "mean": -1.16, "tensor": [[-0.9, 0.13, 0.26], [0.19, -1.62, -0.3], [0.32, -0.36, -0.95]]}, {"site": "F5", "mean": -1.13, "tensor": [[-1.04, -0.41, 0.4], [-0.39, -1.23, 0.33], [0.41, 0.34, -1.13]]}, {"site": "F6", "mean": -1.1, "tensor": [[-0.79, -0.15, 0.01], [-0.17, -1.47, -0.53], [-0.03, -0.5, -1.05]]}]}, "ground_state": {"method": "r²SCAN", "program": "dft", "energy_above_hull_meV_per_atom": 24, "magnetic_order": "none"}, "run_times": {"this_property": ["HSE06 single point (26 atoms, 10 k-points): 22 s on 16 vCPUs (Intel Xeon).", "HSE06 DFPT permittivity and Born charges with their ground state (26 atoms, 10 k-points, further k-points of its own for the field's response): 2.9 min on 16 vCPUs (Intel Xeon).", "Together these used 52 vCPU-minutes."]}}